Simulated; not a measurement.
{"formula": "YTi5", "space_group": "P-62m", "property": "optical response and colour of a metal", "method": {"name": "r²SCAN", "program": "dft", "known_error": "In our tests on 21 metals, its reflectance near 633 nm missed the measured one by 4 percentage points in the median, but by 19 to 28 in copper, TiN and AuAl₂, and in an earlier test by 38 in VN."}, "notes": ["The spectrum is that of independent particles, without local fields or spin–orbit coupling. The free electrons' damping isn't calculated, but taken as 0.1 eV. The transitions between bands are smeared by 0.1 eV, and their lifetimes, which would smooth peaks and dips, are left out.", "A reflectance is a flat surface's at normal incidence, and the colour is that of its mirror reflection in daylight. They and ε are means over polarisations. The film is free-standing and has that mean ε, and the sunlight is AM1.5G. The sphere is far smaller than the wavelength, and a value for a range is a mean over photon energy.", "These are the figures of the magnetic order that is given, and can change much with that order. The plasma energy and colour can be far off if the moments are false. Its magnetic order, with its orbitals, has less symmetry than the structure, and so adds to any difference between polarisations. Domains, or warmth, would average that part out.", "The lowest plasmon is taken as the first energy at which ε₁ rises through zero with an ε₂ under 2, or under 5 if that zero is sharp. The strongest peak of energy loss can lie far higher. Over 8 eV ε₁ often grazes zero, so the plasmon can be many eV wide, and another zero could have counted. Its energy hasn't been tested against measurement.", "The remaining notes are on the crystal's structure and ground state.", "r²SCAN can give a metal moments that are too large, or that the real one lacks, and can choose the wrong order."], "caution": "The crystal's structure or ground state is in some doubt; see the notes after the results.", "values": {"unscreened_plasma_energy_of_free_electrons_eV": 2.04, "least_unscreened_plasma_energy_over_polarisations_eV": 1.88, "polarisation_of_plasmon_and_onset": "along c", "lowest_plasmon_eV": 9.12, "interband_onset_eV": null, "reflectance_percent": {"450 nm": 57, "550 nm": 61, "633 nm": 57, "650 nm": 57}, "permittivity_at_633_nm": {"ε1": 3.6, "ε2": 28}, "interband_ε2": {"0.5 eV": 64, "0.75 eV": 55, "1 eV": 43, "1.25 eV": 32, "1.5 eV": 27, "2 eV": 28, "3 eV": 16, "5 eV": 6.3}, "colour_CIELAB": {"L*": 82, "a*": -4, "b*": 2, "C*": 4}, "sunlight_absorbed_by_an_opaque_piece_percent": 41, "daylight_through_a_10_nm_film_percent": 16, "width_of_hyperbolic_range_eV": 0.0, "absorption_of_a_small_sphere_in_water_um2_per_um3": {"400 to 700 nm": 13, "700 to 1350 nm": 4.2}, "mean_interband_ε2_from_800_to_2500_nm": 44}, "structure": {"cell": {"a": 5.361, "c": 4.746}, "sites": [["Y", "1a", 0, 0, 0], ["Ti", "2c", "1/3", "2/3", 0], ["Ti", "3g", 0.3778, 0, 0.5]], "relaxed_in": "r²SCAN", "starting_structure": "a calculated one from the Open Quantum Materials Database"}, "ground_state": {"method": "r²SCAN", "program": "dft", "energy_above_hull_meV_per_atom": 146, "magnetic_order": "antiferromagnetic"}, "notes_on_the_results": {"notes": ["The free electrons' plasma energy is 2.04 eV (2.0 across c and 2.1 along c). The plasmon is given for light polarised along c, where the crystal conducts best. That polarisation's ε₁ first rises through zero at 0.23 eV, but with an ε₂ of 97 that is too damped to count as a plasmon. The lowest zero that is sharp, or has little loss, is the plasmon at 9.12 eV.", "Up to 8 eV, the mean ε₂ of the transitions between bands has a local peak of 67 at 0.6 eV. For light polarised along c, the ε₂ of the transitions between bands is already over 1 at 0.3 eV, the lowest energy that is looked at, so no onset is given. A clear window, in which it stays under 1 just above the plasmon, is looked for only where the plasmon lies under 5 eV.", "At 633 nm, depending on the polarisation, it reflects 58% across c and 56% along c, a contrast of 3 points by the unrounded values.", "The absorption of a small sphere of it in water has no strong, clear peak between 0.5 and 5 eV, but rises to 86 μm² per μm³ by 5 eV. The sphere's plasmon needs ε₁ near −3.5 and a small ε₂.", "From 1.37 eV to 1.52 eV, ε₁ is negative for one polarisation and positive for another, and that is the widest of several such stretches. But to count as hyperbolic it has to be larger in size than ε₂ in both, and no such range is 0.05 eV wide. Within that stretch it comes nearest at 1.44 eV, where ε is 7.5 + 26i across c and −2.1 + 32i along c.", "The remaining notes are on the crystal's structure and ground state.", "In its magnetic order, a distortion strains the crystal by up to 0.3% and shifts atoms by up to 0.02 Å, which is averaged out in the structure that is given."]}, "run_times": {"this_property": ["r²SCAN single point with independent-particle optics (6 atoms, 768 k-points, 384-point k-mesh for the optics, 102 bands, k·p interpolation between the k-points, spin-polarised): 72 s on 16 vCPUs (AMD EPYC)."]}}